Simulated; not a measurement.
{"formula": "AuAlTe2", "space_group": "Cc", "property": "orbital make-up of the electronic states", "method": {"name": "r²SCAN+rVV10, with Löwdin's projections of the states", "program": "our DFT code", "known_error": "In our tests on 61 crystals, our DFT code and VASP agreed within 0.05 eV on a centre and 1 point on a share nine times in ten, but another choice of orbitals often changes a share by 10 to 60% of itself, and typically moves a centre by 0.1 eV, or by 0.3 for an early metal's d and 0.7 for a metal's p."}, "notes": ["Our DFT code projects the states on free atoms' orbitals, made orthogonal by Löwdin's method, and our own script averages over energy, so counts and shares are approximate.", "A shell's centre is the mean energy of the middle 80% of its filled states, over all its element's atoms, and its marks are the means around their 10% and 90% points. Its count includes its share of the bonds, so a formally empty shell has one too.", "Energies are from the valence-band top, and states are counted down to −12 eV, or −17 for Al 3p, Te 5s and Te 5p. A shell may have gaps between its marks, so its centre is a mean and needn't be a level. Weight in a distant band can pull a mark far out, and the centre too.", "The shares of the highest filled and the lowest empty state are means over any states that are degenerate with them. Those within 0.3 eV can differ, since a flatter band nearby can outweigh that state.", "These states are calculated without spin–orbit coupling, which would split Au 5d and Te 5p.", "The remaining notes are on the crystal's structure and ground state.", "Without spin–orbit coupling, a narrow gap in r²SCAN+rVV10 of a compound of Sb, Te, Hg or Tl can be too wide as well as too narrow.", "With spin–orbit coupling a gap in r²SCAN+rVV10 is usually too narrow, so it needn't be nearer the real one than the gap without."], "caution": "Some of these results are doubtful; see the notes after them.", "structure": {"cell": {"a": 8.422, "b": 11.79, "c": 6.274, "beta": 129.71}, "sites": [["Au", "4a", 0, 0.2252, 0], ["Al", "4a", 0.0974, 0.243, 0.6879], ["Te", "4a", 0.332, 0.0997, 0.1369], ["Te", "4a", 0.3643, 0.3815, 0.7409]], "relaxed_in": "r²SCAN+rVV10", "starting_structure": "a calculated one from the Alexandria database"}, "values": {"filled_shells": {"Au 5d": {"electrons_per_atom": 9.7, "centre_eV": -4.28, "lower_mark_eV": -5.7, "upper_mark_eV": -2.5}, "Al 3p": {"electrons_per_atom": 1.9, "centre_eV": null, "lower_mark_eV": null, "upper_mark_eV": -1.8}, "Te 5s": {"electrons_per_atom": 1.8, "centre_eV": -11.28, "lower_mark_eV": -12.4, "upper_mark_eV": -5.5}, "Te 5p": {"electrons_per_atom": 4.4, "centre_eV": -2.95, "lower_mark_eV": -5.8, "upper_mark_eV": -1.0}}, "shares_within_0.3_eV_of_the_valence_band_top_percent": {"Te 5p": 79, "Au 5d": 12, "Al 3p": 4, "Te 5s": 1, "the rest": 4}, "shares_within_0.3_eV_of_the_conduction_band_bottom_percent": {"Te 5p": 26, "Al 3p": 21, "Te 5s": 5, "Au 5d": 3, "the rest": 45}, "shares_of_the_highest_filled_state_percent": {"Te 5p": 82, "Au 5d": 11, "Al 3p": 3, "the rest": 3}, "shares_of_the_lowest_empty_state_percent": {"Al 3p": 33, "Te 5p": 13, "Te 5s": 5, "Au 5d": 1, "the rest": 48}}, "ground_state": {"method": "r²SCAN+rVV10", "program": "our DFT code", "energy_above_hull_meV_per_atom": 44, "magnetic_order": "none"}, "notes_on_the_results": {"notes": ["Part of Al 3p lies far down, among the s bands, which pull its lower mark down to −11.8 eV, and can pull its centre too, which comes out at −5.46 eV, so neither is given as a value.", "The rest of the states lies in shells that aren't named, such as most elements' outer s, or in no orbital, as between the atoms. At the conduction-band bottom it is so large that the named shells are a poor description. Most metals' empty p shells aren't projected on, so their neighbours' counts and shares take in part of that weight.", "The remaining notes are on the crystal's structure and ground state.", "Another structure of this formula, one from OQMD in space group Ibam, lies 37 meV per atom below the crystal."]}, "run_times": {"this_property": ["Our DFT code, r²SCAN+rVV10 single point with density of states (8 atoms, 5×5×5 k-mesh, 10×10×10 k-mesh for the density of states): 42 s on 16 vCPUs (AMD EPYC)."]}}